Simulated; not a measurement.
{"subject": "Segregation of Mo in place of Rh to the Σ3 (111)[1-10] symmetric tilt boundary of RhAl (CsCl type)", "series": ["Guests in place of Rh at the Σ3 (111)[1-10] symmetric tilt boundary of RhAl (CsCl type), in which the guest changes", "Mo in place of Rh at the grain boundaries of RhAl (CsCl type), in which the boundary changes"], "method": "Plane-wave PAW r²SCAN, at a cutoff of 450 eV, with no spin–orbit coupling, zero-point energy or entropy. The periodic cell has 112 sites and one guest for every 0.61 nm² of the boundary, 8.4 Å from its images. Its size is fixed, and its second boundary, whose atoms are held, is 12.4 Å away. The learned potential PET-MAD proposed forms at the boundary from 24 starts. r²SCAN relaxed 2 of those forms, mostly the likeliest to be lowest. The perfect crystal, in a cell of 128 sites, was searched likewise. Throughout, the perfect crystal included, the guest replaces one Rh atom. It may prefer another sort of site, which isn't compared here. A guest beside a vacancy wasn't tried, and a large one may lie lower there. Relaxations ran to 0.015 eV/Å, looser than the program's default, on 6 k-points with a Gaussian smearing of 0.25 eV. Each energy is a single point on 39 k-points, at a smearing of 0.15 eV, with a search for lower electronic states, extrapolated to no smearing. In those the program solves a few k-points and interpolates to the rest, which isn't its default, and the search's trials take a coarser mesh. The other cells' meshes are about as dense. The other methods are such single points on r²SCAN's lowest structures, scaled to their own volume of RhAl: PBEsol (360 eV, lengths × 0.9977) and RPBE (360 eV, lengths × 1.0142). Neighbours are an element's atoms up to 1.25 times as far as its nearest. A Bader charge is left out where the program warned that the basins are ill-defined. A segregation energy is a form's energy less that of the guest's lowest form in the perfect crystal, so a negative one means that the boundary binds it. Whether the guest would dissolve or precipitate isn't tested.", "known_errors": "In our tests on 6 cases in conducting compounds, twice the area moved the lowest segregation energy by 0.03 eV on average (3% of the mean size, and at most 0.05 eV), and the change in the work of separation by 0.02 eV on average (2% of the mean size, and at most 0.03 eV). Harder searches on other potentials found a form over 0.05 eV lower, in the bulk or at the boundary, in 1 of 20 random cases, and on the faces in 1 of 20. The wider cells were of NiAl, RuAl and TiN, the searches were in those, ZrN and TaN, and neither had a silicide or an antisite.", "lab_check": "Too few measurements could be compared to pass or fail our segregation energies in conducting compounds. Against the only one, a loosely measured free energy in NiAl, r²SCAN bound the guest too strongly, by 438% of the measured size.", "clean_boundary": {"method": "r²SCAN", "crystal": "CsCl type", "sigma": 3, "disorientation_deg": 60.0, "energy_J_m2": 1.667, "excess_volume_A": 0.4, "work_of_separation_J_m2": 3.26, "roomiest_hole_radius_A": 2.08, "roomiest_hole_radius_in_the_bulk_A": 1.67, "repeat_in_coincidence_cells": 1, "found_by": "A search of 989 trials on interatomic potentials, ranked by the learned PET-MAD, varied the grains' slide, the boundary's number of atoms and its repeat, at the crystal's composition. r²SCAN relaxed the lowest candidates, and this is the lowest of those that ended soundly, or the simplest that ties with it."}, "in_the_perfect_crystal": [{"form": "in place of Rh", "r²SCAN": {"site_without_the_guest": {"neighbours": "8 Al at a mean 2.58 Å and 6 Rh at a mean 2.98 Å", "Voronoi_volume_A3": 13.2}, "guest_to_neighbours_A": {"Al": [2.57, 2.57, 2.57, 2.57, 2.57, 2.57, 2.57, 2.57], "Rh": [3.04, 3.04, 3.04, 3.04, 3.04, 3.04]}, "guest_Voronoi_volume_A3": 13.2, "largest_move_of_the_host_A": 0.06, "guest_Bader_charge_e": -2.22, "guest_Hirshfeld_moment_muB": 0.0}, "PBEsol": {"guest_Hirshfeld_moment_muB": 0.0}, "RPBE": {"guest_Hirshfeld_moment_muB": 0.0}}], "at_the_boundary": [{"form": "in place of Rh, on the plane (the roomiest site)", "such_places_per_nm2": 6.51, "r²SCAN": {"site_without_the_guest": {"neighbours": "8 Al at a mean 2.72 Å and 6 Rh at a mean 3.11 Å", "Voronoi_volume_A3": 16.2}, "guest_to_neighbours_A": {"Al": [2.72, 2.72, 2.72, 2.72, 2.72, 2.72, 2.72, 2.72], "Rh": [3.13, 3.13, 3.13, 3.13, 3.13, 3.13]}, "guest_Voronoi_volume_A3": 16.4, "largest_move_of_the_host_A": 0.03, "guest_Hirshfeld_moment_muB": 0.0, "segregation_energy_eV": -0.62}, "PBEsol": {"guest_Hirshfeld_moment_muB": 0.0}, "RPBE": {"guest_Hirshfeld_moment_muB": 0.0}}, {"form": "in place of Rh, 1.9 Å from the plane (the tightest site)", "such_places_per_nm2": 13.02, "r²SCAN": {"site_without_the_guest": {"neighbours": "7 Al at a mean 2.54 Å and 6 Rh at a mean 3.05 Å", "Voronoi_volume_A3": 14.4}, "guest_to_neighbours_A": {"Al": [2.55, 2.55, 2.55, 2.6, 2.6, 2.6, 2.71], "Rh": [3.06, 3.06, 3.06, 3.15, 3.15, 3.15, 3.59]}, "guest_Voronoi_volume_A3": 15.1, "largest_move_of_the_host_A": 0.09, "guest_Hirshfeld_moment_muB": 0.0, "segregation_energy_eV": 0.2}}], "lowest_form": {"segregation_energy_eV": {"r²SCAN": -0.62, "PBEsol": -0.59, "RPBE": -0.51}, "agreement": "The methods agree on the sign. In r²SCAN, PBEsol and RPBE the boundary binds the guest. They span 0.11 eV, or 18% of the largest."}, "cohesion": {"method": "The cell is parted at a weak cut, though not the weakest, by 13 Å of vacuum, with a dipole correction, and relaxed. The change in the work of separation is the guest's energy on the faces less that in its lowest form at the boundary (Rice and Wang's measure), so a positive one strengthens it and a negative one embrittles it. This is ideal brittle parting, with no plasticity, and it matters only as far as the guest gathers there. r²SCAN relaxed 3 of the potential's forms on the faces.", "lab_check": "Too few measurements could be compared to pass or fail our changes to cohesion in conducting compounds. r²SCAN had the right sign for 0 of 2 guests that mechanical tests find to strengthen NiAl's boundaries, or for 2 of 2 with the guest left where the cut finds it. No other compound was checked.", "doubts": ["Some of these results are doubtful; see the notes after them."], "with_the_guest_in_its_lowest_form_on_or_just_under_either_face": {"form": "in place of Rh, 0.2 Å beyond the outermost plane of a face", "r²SCAN": {"site_without_the_guest": {"neighbours": "4 Al at a mean 2.46 Å and 3 Rh at a mean 2.91 Å"}, "guest_to_neighbours_A": {"Al": [2.61, 2.7, 2.7, 2.7], "Rh": [2.91, 2.91, 2.91]}, "largest_move_of_the_host_A": 0.17, "guest_Bader_charge_e": -0.26, "guest_Hirshfeld_moment_muB": 3.07, "change_in_work_function_eV": -0.42, "segregation_energy_eV": 0.07}, "PBEsol": {"guest_Hirshfeld_moment_muB": 2.32}, "RPBE": {"guest_Hirshfeld_moment_muB": 2.72}, "change_in_work_of_separation_eV_per_guest": {"r²SCAN": 0.68, "PBEsol": 1.2, "RPBE": 1.07}, "at_this_coverage": {"r²SCAN": {"J_m2": 0.18, "percent_of_the_clean_work": 5.4}}, "agreement": "The methods agree on the sign. In r²SCAN, PBEsol and RPBE it raises the work of this parting, which may not be the easiest. They span 0.52 eV, or 43% of the largest."}, "with_the_guest_left_where_that_cut_finds_it": "the same form", "notes_on_the_results": {"doubts": ["Relaxed again without the guest, the host of the lowest form on the faces ends in another form, 0.24 eV below the clean parted cell in r²SCAN. The guest's energies there count from that host. If it takes that form only once the guest has gone, they're too high by as much.", "So its faces are metastable, and the value of a guest that disturbs them is unsure by up to about 0.3 eV."]}}, "structure": {"about": "The lowest form at the boundary, relaxed in r²SCAN, in Å, from the guest outwards. The boundary is normal to z.", "cell": [[8.425, 0.0, 0.0], [4.212, 7.296, 0.0], [0.0, 0.0, 24.867]], "atoms": "Mo 0.00 0.00 0.00; Al -2.11 1.22 -1.21; Al 0.00 0.00 -2.72; Al 2.11 1.21 1.21; Al -2.11 1.21 1.21; Al 0.00 0.00 2.72; Al 2.11 1.21 -1.21; Al 0.00 -2.44 -1.21; Al 0.00 -2.44 1.21; Rh 0.00 2.44 -1.96; Rh 0.00 2.44 1.96; Rh -2.11 -1.22 -1.96; Rh 2.12 -1.22 1.96; Rh -2.12 -1.22 1.96; Rh 2.12 -1.22 -1.96; Rh -2.13 -3.63 0.00; Rh -4.21 -0.02 0.00; Rh -2.11 1.22 -3.68; Rh 2.11 1.22 3.69; Rh -2.11 1.22 3.69; Rh 2.11 1.22 -3.69; Rh 0.00 -2.44 -3.69; Rh 0.00 -2.44 3.69; Al -2.10 3.65 -2.71; Al -2.10 3.65 2.71; Al 2.10 3.65 2.71; Al 2.10 3.65 -2.71; Al -4.21 -0.01 -2.71; Al -4.21 -0.01 2.71; Al -4.21 -2.43 -1.23; Al -4.21 -2.43 1.23; Al 0.00 2.43 -4.48; Al 0.00 2.43 4.48; Al -2.11 -1.22 -4.48; Al -2.11 -1.22 4.48; Al 2.11 -1.22 -4.48; Al 2.11 -1.22 4.48; Rh 4.21 2.43 1.93; Rh 4.21 2.43 -1.93; Rh 0.00 0.00 -5.36; Rh 0.00 0.00 5.36; Rh -4.21 -2.43 -3.69; Rh -4.21 -2.43 3.69; Al 4.21 2.43 4.48; Al 4.21 2.43 -4.48; Al -2.11 1.21 -6.22; Al -2.11 1.21 6.22; Al 2.11 1.21 -6.22; Al 2.11 1.21 6.22; Al 0.00 -2.43 -6.22; Al 0.00 -2.43 6.22; Rh -2.11 3.65 -5.37; Rh -2.11 3.65 5.37; Rh 2.11 3.65 5.37; Rh -4.21 0.00 -5.37; Rh 2.11 3.65 -5.37; Rh -4.21 0.00 5.37; Rh -6.30 -3.63 0.00; Rh 0.00 2.43 -7.08; Rh -2.10 -1.22 -7.08; Rh -2.10 -1.22 7.08; Rh 0.00 2.43 7.08; Rh 2.11 -1.22 -7.08; Rh 2.11 -1.22 7.08; Al -4.21 -2.43 -6.22; Al -4.21 -2.43 6.22; Al 0.00 0.00 -7.95; Al 0.00 0.00 7.95; Rh 4.21 2.43 -7.08; Rh 4.21 2.43 7.08; Al -4.21 0.00 -7.95; Al -2.11 3.65 -7.95; Al -4.21 0.00 7.95; Al -2.10 3.65 7.95; Al 2.11 3.65 -7.95; Al 2.11 3.65 7.95; Rh -2.10 1.22 -8.76; Rh -2.10 1.22 8.76; Rh 0.00 -2.43 -8.76; Rh 2.11 1.22 -8.76; Rh 0.00 -2.43 8.76; Rh 2.11 1.22 8.76; Rh -4.21 -2.43 -8.76; Rh -4.21 -2.43 8.76; Al -2.10 -1.22 -9.72; Al -2.10 -1.22 9.72; Al 0.00 2.43 -9.72; Al 0.00 2.43 9.72; Al 2.11 -1.22 -9.72; Al 2.11 -1.22 9.72; Rh 0.00 0.00 -10.50; Rh 0.00 0.00 10.50; Al 4.21 2.43 -9.72; Al 4.21 2.43 9.72; Rh -4.21 0.00 -10.50; Rh -4.21 0.00 10.50; Rh -2.10 -3.65 -10.50; Rh -2.10 -3.65 10.50; Al -2.10 1.22 -11.21; Al 0.00 -2.43 -11.21; Al -2.10 1.22 11.21; Al 2.11 1.22 -11.21; Al 0.00 -2.43 11.21; Al 2.11 1.22 11.21; Al -4.21 -2.43 -11.21; Al -4.21 -2.43 11.21; Rh -2.10 -1.22 -12.43; Rh 0.00 2.43 -12.43; Rh 2.11 -1.22 -12.43; Rh -6.32 -3.65 -10.50; Rh -6.32 -3.65 10.50; Rh 4.22 2.43 -12.43"}, "run_times": ["relaxations with the learned potential PET-MAD, which propose the guest's sites, 3 runs (112 to 128 atoms): 52 to 75 s each on 16 vCPUs (AMD EPYC, Intel Xeon).", "r²SCAN relaxation, 13 runs (112 to 128 atoms): 104 to 668 s each on 8 vCPUs (AMD EPYC, Intel Xeon).", "r²SCAN single point, with a search for lower electronic states, in the DFT code, 5 runs (112 to 128 atoms): 32 to 55 s each on one H100.", "r²SCAN single point, with a search for lower electronic states, in the DFT code (128 atoms): 660 s on 16 vCPUs (Intel Xeon).", "PBEsol stresses of the perfect crystal, for its lattice, in the DFT code (2 atoms): 10 s on 16 vCPUs (AMD EPYC).", "PBEsol single point, with a search for lower electronic states, in the DFT code, 3 runs (112 to 128 atoms): 21 to 23 s each on one H100.", "RPBE stresses of the perfect crystal, for its lattice, in the DFT code (2 atoms): 8 s on 16 vCPUs (AMD EPYC).", "RPBE single point, with a search for lower electronic states, in the DFT code, 2 runs (112 to 128 atoms): 34 to 52 s each on one H100.", "RPBE single point, with a search for lower electronic states, in the DFT code (128 atoms): 17 s on one H200.", "r²SCAN single point, with a search for lower electronic states, in the DFT code, 3 runs (112 atoms): 699 to 1,442 s each on 8 vCPUs (AMD EPYC 9755, Intel Xeon).", "PBEsol single point, with a search for lower electronic states, in the DFT code, 4 runs (112 atoms): 265 to 548 s each on 8 vCPUs (AMD EPYC, Intel Xeon).", "RPBE single point, with a search for lower electronic states, in the DFT code, 4 runs (112 atoms): 276 to 572 s each on 8 vCPUs (AMD EPYC, Intel Xeon).", "r²SCAN single point, with a search for lower electronic states, in the DFT code (112 atoms): 47 s on one H200."]}